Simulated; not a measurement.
{"formula": "Sc5Zn4Al", "space_group": "P4/mmm", "property": "orbital make-up of the electronic states", "method": {"name": "r²SCAN, with Löwdin's projections of the states", "program": "our DFT code", "known_error": "In our tests on 61 crystals, our DFT code and VASP agreed within 0.05 eV on a centre and 1 point on a share nine times in ten, but another choice of orbitals often changes a share by 10 to 60% of itself, and typically moves a centre by 0.1 eV, or by 0.3 for an early metal's d and 0.7 for a metal's p."}, "notes": ["Our DFT code projects the states on free atoms' orbitals, made orthogonal by Löwdin's method, and our own script averages over energy, so counts and shares are approximate.", "A shell's centre is the mean energy of the middle 80% of its filled states, over all its element's atoms, and its marks are the means around their 10% and 90% points. Its count includes its share of the bonds, so a formally empty shell has one too.", "In our tests against measurement (in arXiv:1505.05245 and arXiv:2007.11150), r²SCAN put the d states of Zn and Cd 1.6 to 3.2 eV too high.", "Energies are from the Fermi level, and states are counted down to −17 eV. A shell may have gaps between its marks, so its centre is a mean and needn't be a level. Weight in a distant band can pull a mark far out, and the centre too.", "Densities of states are of both spins, and are converged to about 5%, except beside narrow peaks and in dips. Those at the Fermi level are averaged over about 0.1 eV, so beside a steep edge they take in its tail.", "The rest of the states lies in shells that aren't named, such as most elements' outer s, or in no orbital, as between the atoms. Most metals' empty p shells aren't projected on, so their neighbours' counts and shares take in part of that weight.", "The d shell of Sc is wide enough to take in part of the neighbours' states, so its weight in the filled states and at the Fermi level can be too high."], "values": {"filled_shells": {"Sc 3d": {"electrons_per_atom": 2.1, "centre_eV": -1.61, "lower_mark_eV": -4.7, "upper_mark_eV": -0.2}, "Zn 3d": {"electrons_per_atom": 9.9, "centre_eV": -7.26, "lower_mark_eV": -7.4, "upper_mark_eV": -7.1}, "Al 3p": {"electrons_per_atom": 2.6, "centre_eV": -2.45, "lower_mark_eV": -5.6, "upper_mark_eV": -0.8}}, "states_at_the_fermi_level_per_eV_per_atom": 0.67, "mean_states_per_eV_per_atom_in_ranges_from_the_fermi_level": {"−1.5 to 0 eV": 0.63, "−0.3 to 0 eV": 0.66, "0 to 0.3 eV": 0.76, "0 to 1.5 eV": 0.84}, "shares_at_the_fermi_level_percent": {"Sc 3d": 79, "Al 3p": 3, "Zn 3d": 1, "the rest": 18}, "states_at_the_fermi_level_per_eV_per_atom_of_its_element": {"Sc 3d": 1.05, "Zn 3d": 0.02, "Al 3p": 0.17}}, "structure": {"cell": {"a": 3.333, "c": 16.769}, "sites": [["Sc", "1a", 0, 0, 0], ["Sc", "2g", 0, 0, 0.1985], ["Sc", "2g", 0, 0, 0.3954], ["Zn", "2h", 0.5, 0.5, 0.0997], ["Zn", "2h", 0.5, 0.5, 0.2973], ["Al", "1d", 0.5, 0.5, 0.5]], "relaxed_in": "r²SCAN", "starting_structure": "a calculated one from the Alexandria database"}, "ground_state": {"method": "r²SCAN", "program": "our DFT code", "energy_above_hull_meV_per_atom": 0, "magnetic_order": "none"}, "notes_on_the_results": {"notes": ["Within 1.5 eV of the Fermi level the density of states, per eV and atom and averaged over about 0.1 eV, is highest (1.35) at +1.35 eV. Within 1.5 eV of the Fermi level it is lowest (0.35) at +0.70 eV."]}, "run_times": {"this_property": ["Our DFT code, r²SCAN single point with density of states (10 atoms, 363 k-points, 1,600-point k-mesh for the density of states): 20 s on 16 vCPUs (AMD EPYC)."]}}